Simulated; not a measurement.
{"formula": "SrCaMgSbAs", "space_group": "Cmc2_1", "property": "point defect", "of": {"defect": "Sb vacancy"}, "method": {"name": "r²SCAN+rVV10 supercell at one k-point, searched from several starting structures in PBEsol, corrected for its size, and set against HSE06's band edges", "program": "VASP 6.6.1, with our DFT code for the band edges and the permittivity, and pydefect 0.10.1 for the correction", "known_error": "Seven anion vacancies' levels were 0.6 eV from measured ones on average; formation energies were 0.5 eV off for Schottky and Frenkel pairs, nearly all in halides, and a like calculation of neutral oxygen vacancies was 0.8 eV off."}, "notes": ["Charges from +3 to −1 were calculated, in a supercell of 50 atoms whose images lie 11.7 Å apart. There, at one mean-value k-point, away from Γ, VASP relaxed eleven defect structures with PBEsol, and then, with r²SCAN+rVV10, the best at each charge that the defect held. A relaxation stops, often at its first step in the second functional, once it is predicted to gain under 4 meV more in the first or 8 meV in the second, and that gain is counted. One that runs out of steps may have up to 50 meV left. The size correction (after Kumagai and Oba) uses a static permittivity of 13.5 to 15.1 by axis.", "The remaining notes are on the crystal's structure and ground state.", "The gap in r²SCAN+rVV10 is typically 20 to 30% too narrow, by our tests.", "With spin–orbit coupling a gap in r²SCAN+rVV10 is usually too narrow, so it needn't be nearer the real one than the gap without."], "caution": "Some of these results are doubtful; see the notes after them.", "values": {"host_band_gap_eV": 1.56, "stable_charges": [2, 1, 0], "transition_levels": [{"charges": "+2/+1", "above_valence_band_eV": 0.45, "below_conduction_band_eV": 1.11}, {"charges": "+1/0", "above_valence_band_eV": 1.42, "below_conduction_band_eV": 0.14}], "formation_energy_with_fermi_level_at_valence_band_top_eV": {"+2": 0.27, "+1": 0.72, "0": 2.13, "-1": 4.0}, "formation_energy_with_fermi_level_in_mid_gap_eV": 1.5, "growth_for_these_energies": {"favours_the_defect": "most", "chemical_potentials_from_elements_at_0_K_eV": {"Sb": -1.82}, "in_equilibrium_with": ["solid SrMg₂As₂ from the Materials Project", "solid Ca₅Sb₂As (structure by analogy)", "solid Sr₂MgSb₂ from OQMD", "solid SrCaMgAs₂ (structure by analogy)"]}, "opposite_growth": {"chemical_potentials_from_elements_at_0_K_eV": {"Sb": -1.01}, "in_equilibrium_with": ["solid SrMg₂As₂ from the Materials Project", "solid Ca₁₆Sb₁₁ from Alexandria", "solid Sr₂Ca₃Sb₄ (structure by analogy)"], "adds_to_formation_energy_eV": 0.81}, "unpaired_electrons": {"+2": 1, "+1": 0, "0": 1}, "capture_of_a_carrier": {"charge_before": 2, "captures": "electron", "zero_phonon_line_eV": 1.11, "relaxation_energy_eV": 0.32, "mean_phonon_energy_meV": 22, "huang_rhys_factor": 14.3, "classical_barrier_to_nonradiative_capture_eV": 0.49, "emission_peak_if_radiative_eV": 0.79, "emission_width_at_300_K_eV": 0.31}}, "structure": {"cell": {"a": 4.494, "b": 17.094, "c": 7.605}, "sites": [["Sr", "4a", 0, 0.2106, 0], ["Ca", "4a", 0, 0.0344, 0.3557], ["Mg", "4a", 0, 0.4036, 0.1879], ["Sb", "4a", 0, 0.4348, 0.5639], ["As", "4a", 0, 0.1676, 0.5975]], "relaxed_in": "r²SCAN+rVV10", "starting_structure": "a calculated one from the Open Quantum Materials Database"}, "ground_state": {"method": "r²SCAN+rVV10", "program": "our DFT code", "energy_above_hull_meV_per_atom": 0, "magnetic_order": "none"}, "notes_on_the_results": {"notes": ["Aligned by the mean electrostatic potential, HSE06's valence-band top lies 0.20 eV below r²SCAN+rVV10's, and its conduction-band bottom 0.08 eV above r²SCAN+rVV10's, whose gap is 1.29 eV with the supercell's settings. These values leave out spin–orbit coupling, which narrows the ground state's gap by 0.14 eV. Unless it is said below, a deep level stays put while those edges move, so its depth changes by that edge's shift.", "No negative state was found to be stable in the gap (though the crossing (0/−1) lies only 0.31 eV inside the conduction band).", "At a charge of +2, with one unpaired electron, its 2 nearest Mg (at first 2.91 Å away) move about 0.15 Å outwards, its 4 nearest Ca (at first 3.20 to 3.23 Å away) move about 0.1 Å outwards, and its 2 nearest Sr (at first 3.39 Å away) move about 0.15 Å outwards. At a charge of +1, its 2 nearest Mg (at first 2.91 Å away) move about 0.1 Å inwards, its 4 nearest Ca (at first 3.20 to 3.23 Å away) move about 0.05 Å outwards, and its 2 nearest Sr (at first 3.39 Å away) move about 0.05 Å outwards. At a charge of 0, with one unpaired electron and 31% of the atoms' spin on two Mg, its 2 nearest Mg (at first 2.91 Å away) move about 0.1 Å inwards, its 4 nearest Ca (at first 3.20 to 3.23 Å away) move about 0.05 Å inwards, and its 2 nearest Sr (at first 3.39 Å away) move by under 0.05 Å on average.", "At a charge of +2 the defect can capture an electron from the conduction-band bottom, which frees 1.11 eV. The atoms then move, by 2.7 amu^½ Å in mass-weighted distance, and give 0.32 eV to phonons, so the emission peaks at 0.79 eV. Of that relaxation, 0.10 eV is the correction for the cell's size, mostly for the ions' polarisation beyond it. The motion and its forces are only those within the cell. By the forces that set off that motion, the phonons' mean energy is 22 meV, and so the Huang–Rhys factor is 14. That makes the band 0.20 eV wide at half its height in the cold, and 0.31 eV at 300 K. The two states' parabolas cross 0.49 eV up, which is the classical barrier to capture without light. Any error in HSE06's gap passes into these energies. Stiff modes rule the phonons' mean energy, so the Huang–Rhys factor is a lower bound. In our tests in GaN, this method's emission peaks were 0.15 to 0.9 eV too low.", "These numbers aren't settled, and are only for information. With the Fermi level at the valence-band top, the formation energy came out at 0.40 eV at a charge of +3."]}, "run_times": {"this_property": ["Our DFT code, r²SCAN single point, 2 runs (10 atoms): 16 s (45 k-points) and 40 s (160 k-points) on 4 vCPUs (Intel Xeon).", "Our DFT code, r²SCAN single point with band energies, 2 runs (10 atoms, 45 k-points): 20 s (bands at 8 k-points) and 54 s (bands at 62 k-points) on 4 vCPUs (Intel Xeon).", "Our DFT code, HSE06 single point with band energies (10 atoms, 48 k-points, bands at 1 k-point): 2.4 min on 16 vCPUs (Intel Xeon).", "Our DFT code, r²SCAN single point with band energies (10 atoms, 80 k-points, bands at 4 k-points): 21 s on 4 vCPUs (Intel Xeon).", "Our DFT code, r²SCAN DFPT Γ-point phonons, permittivity and Born charges with their ground state (10 atoms, 80 k-points, further k-points of its own for the field's response): 56 s on 16 vCPUs (AMD EPYC).", "pydefect, finite-size charge corrections, 14 runs: 2 to 3 s each on 4 vCPUs (AMD EPYC), summing to 32 s.", "Its runs, timed or not, include those on the perfect crystal, and any on an element, but not those behind its hull of competing phases."]}}